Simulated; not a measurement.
{"series": "added Br, on bare Mo(100)", "what_changes": "the coverage", "about": "These values are gathered from the members' own records, and the series may have further members that aren't given here. A pair of members is compared in the methods that have both. The methods disagree on it if two put it in opposite orders, each by more than any stated margin, and it's otherwise too close to tell if one is within that margin. Signs are counted likewise. A percentage is null where the mean size is within the margin. Agreement between methods doesn't show that they're right.", "quantities": [{"quantity": "the mean energy of 1/2 Br₂(g) → Br(surface), in eV", "methods_and_checks": ["r²SCAN+rVV10, on the lowest structures that a search on learned potentials and DFT's relaxations found. A mean or a change counts from the starting surface. RPBE and rev-vdW-DF2 are single points on the r²SCAN+rVV10 structures and lattice, and of those only rev-vdW-DF2 has dispersion. The cell keeps the untreated lattice, so a modified layer can be strained. Energies have no zero-point, thermal or spin–orbit terms, and none is a barrier. Against measurements, r²SCAN+rVV10 overbound atoms on metals by a mean 12% of their bonds (28% for halogens), where RPBE erred by 5%, and its shifts of levels were off by 38%. Both missed our marks."], "members": [{"member": "1.3 per nm², or 1/8 for each (1×1) cell of the unreconstructed face", "note": "The added atoms lie on the surface, and break none of its back bonds. These changes count from a shifted, turned or mirrored copy of the starting surface, which is nearer to this structure. Its own record lists a doubt.", "r²SCAN+rVV10": -3.26, "RPBE": -2.52, "rev-vdW-DF2": -2.97}, {"member": "2.5 per nm², or 1/4 for each (1×1) cell of the unreconstructed face", "note": "The added atoms lie on the surface, and break none of its back bonds. Its own record lists a doubt.", "r²SCAN+rVV10": -3.28, "RPBE": -2.55, "rev-vdW-DF2": -3.04}, {"member": "5.1 per nm², or 1/2 for each (1×1) cell of the unreconstructed face", "note": "The added atoms lie on the surface, and break none of its back bonds. Its own record lists a doubt.", "r²SCAN+rVV10": -3.25, "RPBE": -2.49, "rev-vdW-DF2": -2.96}, {"member": "7.6 per nm², or 3/4 for each (1×1) cell of the unreconstructed face", "note": "The added atoms lie on the surface, and break none of its back bonds. These changes count from a shifted, turned or mirrored copy of the starting surface, which is nearer to this structure. Its own record lists a doubt.", "r²SCAN+rVV10": -3.04, "RPBE": -2.23, "rev-vdW-DF2": -2.77}, {"member": "10.1 per nm², or 1 for each (1×1) cell of the unreconstructed face", "note": "The added atoms lie on the surface, and break none of its back bonds. New bonds among the surface's own atoms: 2 Mo–Mo. Its own record lists a doubt.", "r²SCAN+rVV10": -2.65, "RPBE": -1.79, "rev-vdW-DF2": -2.42}, {"member": "15.2 per nm², or 3/2 for each (1×1) cell of the unreconstructed face", "note": "Back bonds broken in the cell: 6. Added atoms that lie beneath a neighbour: 2. Atoms other than H, N, O, S and halogens that lie over 1.2 Å from the starting places that they best match: 1 Mo (up to 5.9 Å; 1 lifted by over 1.5 Å, and at most 5.1). New bonds among the surface's own atoms: 1 Mo–Mo. These changes count from a shifted, turned or mirrored copy of the starting surface, which is nearer to this structure. A lifted Mo is in a nearly free MoBr₄ molecule, as its one bond to the rest is 3.06 Å long, against 2.39 for its shortest. Its own record lists a doubt.", "r²SCAN+rVV10": -2.09, "RPBE": -1.39, "rev-vdW-DF2": -1.87}], "agreement": {"margin": 0.03, "all methods": {"on_each_member's_sign": {"agree": 6, "disagree": 0}, "on_each_pair's_order": {"agree": 12, "disagree": 0, "too_close_to_tell": 3}}, "RPBE against r²SCAN+rVV10": {"on_each_member's_sign": {"agree": 6, "disagree": 0}, "on_each_pair's_order": {"agree": 12, "disagree": 0, "too_close_to_tell": 3}, "mean_difference": 0.767, "mean_absolute_difference_as_percent_of_the_mean_size": 26.2, "mean_absolute_difference_in_changes_between_members_as_percent_of_their_mean_size": 13.3}, "rev-vdW-DF2 against r²SCAN+rVV10": {"on_each_member's_sign": {"agree": 6, "disagree": 0}, "on_each_pair's_order": {"agree": 12, "disagree": 0, "too_close_to_tell": 3}, "mean_difference": 0.257, "mean_absolute_difference_as_percent_of_the_mean_size": 8.8, "mean_absolute_difference_in_changes_between_members_as_percent_of_their_mean_size": 7.0}}}, {"quantity": "the change of the work function, in eV", "methods_and_checks": [{"for": ["1.3 per nm², or 1/8 for each (1×1) cell of the unreconstructed face", "2.5 per nm², or 1/4 for each (1×1) cell of the unreconstructed face", "5.1 per nm², or 1/2 for each (1×1) cell of the unreconstructed face", "7.6 per nm², or 3/4 for each (1×1) cell of the unreconstructed face", "10.1 per nm², or 1 for each (1×1) cell of the unreconstructed face"], "about": "r²SCAN+rVV10, on the lowest structures that a search on learned potentials and DFT's relaxations found. A mean or a change counts from the starting surface. RPBE and rev-vdW-DF2 are single points on the r²SCAN+rVV10 structures and lattice, and of those only rev-vdW-DF2 has dispersion. The cell keeps the untreated lattice, so a modified layer can be strained. Energies have no zero-point, thermal or spin–orbit terms, and none is a barrier. Against measurements, r²SCAN+rVV10 overbound atoms on metals by a mean 12% of their bonds (28% for halogens), where RPBE erred by 5%, and its shifts of levels were off by 38%. Both missed our marks."}, {"for": ["15.2 per nm², or 3/2 for each (1×1) cell of the unreconstructed face"], "about": "r²SCAN+rVV10, on the lowest structures that a search on learned potentials and DFT's relaxations found. A mean or a change counts from the starting surface. RPBE and rev-vdW-DF2 are single points on the r²SCAN+rVV10 structures and lattice, and of those only rev-vdW-DF2 has dispersion. The cell keeps the untreated lattice, so a modified layer can be strained. Energies have no zero-point, thermal or spin–orbit terms, and none is a barrier. Against measurements, r²SCAN+rVV10 overbound atoms on metals by a mean 12% of their bonds (28% for halogens), where RPBE erred by 5%, and its shifts of levels were off by 38%. Both missed our marks. A rebuilt layer's shift of levels depends on the structure that its search ended in, which all the methods share. In 76 such layers a second search moved it by a mean 22% (0.24 eV) in r²SCAN+rVV10, and by up to 2 eV, with a change of sign. It moved 78 plain overlayers' shifts by a mean 4%, and seven of those by 0.05 to 0.5 eV."}], "members": [{"member": "1.3 per nm², or 1/8 for each (1×1) cell of the unreconstructed face", "note": "Its own record lists a doubt.", "r²SCAN+rVV10": -0.04, "RPBE": -0.02, "rev-vdW-DF2": -0.04}, {"member": "2.5 per nm², or 1/4 for each (1×1) cell of the unreconstructed face", "note": "Its own record lists a doubt.", "r²SCAN+rVV10": 0.0, "RPBE": 0.02, "rev-vdW-DF2": -0.05}, {"member": "5.1 per nm², or 1/2 for each (1×1) cell of the unreconstructed face", "note": "Its own record lists a doubt.", "r²SCAN+rVV10": 0.2, "RPBE": 0.25, "rev-vdW-DF2": 0.11}, {"member": "7.6 per nm², or 3/4 for each (1×1) cell of the unreconstructed face", "note": "Its own record lists a doubt.", "r²SCAN+rVV10": 0.46, "RPBE": 0.45, "rev-vdW-DF2": 0.32}, {"member": "10.1 per nm², or 1 for each (1×1) cell of the unreconstructed face", "note": "Its own record lists a doubt.", "r²SCAN+rVV10": 0.62, "RPBE": 0.54, "rev-vdW-DF2": 0.42}, {"member": "15.2 per nm², or 3/2 for each (1×1) cell of the unreconstructed face", "note": "Its own record lists a doubt.", "r²SCAN+rVV10": 1.3, "RPBE": 1.25, "rev-vdW-DF2": 1.03}], "agreement": {"margin": 0.03, "all methods": {"on_each_member's_sign": {"agree": 4, "disagree": 0, "too_close_to_tell": 2}, "on_each_pair's_order": {"agree": 14, "disagree": 0, "too_close_to_tell": 1}}, "RPBE against r²SCAN+rVV10": {"on_each_member's_sign": {"agree": 4, "disagree": 0, "too_close_to_tell": 2}, "on_each_pair's_order": {"agree": 15, "disagree": 0}, "mean_difference": -0.00833, "mean_absolute_difference_as_percent_of_the_mean_size": 8.8, "mean_absolute_difference_in_changes_between_members_as_percent_of_their_mean_size": 10.1}, "rev-vdW-DF2 against r²SCAN+rVV10": {"on_each_member's_sign": {"agree": 5, "disagree": 0, "too_close_to_tell": 1}, "on_each_pair's_order": {"agree": 14, "disagree": 0, "too_close_to_tell": 1}, "mean_difference": -0.125, "mean_absolute_difference_as_percent_of_the_mean_size": 28.6, "mean_absolute_difference_in_changes_between_members_as_percent_of_their_mean_size": 21.0}}}, {"quantity": "the energy to take off Mo(g), in eV", "methods_and_checks": ["r²SCAN+rVV10. Each value is one local removal from the lowest structure that a search found, with ligands from within 5 Å. What stays behind was only relaxed, so a value is an upper bound, and can jump by several eV between members with the atom that was within reach and how well its hole heals. All the methods share those structures, so their agreement doesn't make such a jump a trend in etching. None has been checked against a measurement. RPBE and rev-vdW-DF2 are single points on the r²SCAN+rVV10 structures and lattice, and of those only rev-vdW-DF2 has dispersion. The cell keeps the untreated lattice, so a modified layer can be strained. Energies have no zero-point, thermal or spin–orbit terms, and none is a barrier."], "members": [{"member": "1.3 per nm², or 1/8 for each (1×1) cell of the unreconstructed face", "note": "Bonds cut: 4 Mo–Mo and 1 Mo–Br. Its own record lists a doubt.", "r²SCAN+rVV10": 6.43, "RPBE": 5.97, "rev-vdW-DF2": 7.15}, {"member": "2.5 per nm², or 1/4 for each (1×1) cell of the unreconstructed face", "note": "Bonds cut: 4 Mo–Mo and 1 Mo–Br. With the rest in its lowest known form it would be 6.27 eV in r²SCAN+rVV10, by a run with a doubt. Its own record lists a doubt.", "r²SCAN+rVV10": 6.49, "RPBE": 6.01, "rev-vdW-DF2": 7.25}, {"member": "5.1 per nm², or 1/2 for each (1×1) cell of the unreconstructed face", "note": "Bonds cut: 6 Mo–Mo and 2 Mo–Br. With the rest in its lowest known form it would be 6.40 eV in r²SCAN+rVV10, by a run with a doubt. Its own record lists a doubt.", "r²SCAN+rVV10": 6.54, "RPBE": 6.19, "rev-vdW-DF2": 7.26}, {"member": "7.6 per nm², or 3/4 for each (1×1) cell of the unreconstructed face", "note": "Bonds cut: 6 Mo–Mo and 3 Mo–Br. Its own record lists a doubt.", "r²SCAN+rVV10": 6.45, "RPBE": 6.04, "rev-vdW-DF2": 7.24}, {"member": "10.1 per nm², or 1 for each (1×1) cell of the unreconstructed face", "note": "Bonds cut: 5 Mo–Mo and 3 Mo–Br. Its own record lists a doubt.", "r²SCAN+rVV10": 6.04, "RPBE": 5.63, "rev-vdW-DF2": 6.85}], "agreement": {"margin": 0.03, "all methods": {"on_each_member's_sign": {"agree": 5, "disagree": 0}, "on_each_pair's_order": {"agree": 6, "disagree": 0, "too_close_to_tell": 4}}, "RPBE against r²SCAN+rVV10": {"on_each_member's_sign": {"agree": 5, "disagree": 0}, "on_each_pair's_order": {"agree": 8, "disagree": 0, "too_close_to_tell": 2}, "mean_difference": -0.422, "mean_absolute_difference_as_percent_of_the_mean_size": 6.6, "mean_absolute_difference_in_changes_between_members_as_percent_of_their_mean_size": 29.2}, "rev-vdW-DF2 against r²SCAN+rVV10": {"on_each_member's_sign": {"agree": 5, "disagree": 0}, "on_each_pair's_order": {"agree": 6, "disagree": 0, "too_close_to_tell": 4}, "mean_difference": 0.76, "mean_absolute_difference_as_percent_of_the_mean_size": 11.9, "mean_absolute_difference_in_changes_between_members_as_percent_of_their_mean_size": 23.6}}}, {"quantity": "the energy to take off MoBr₄(g), in eV", "methods_and_checks": ["r²SCAN+rVV10. Each value is one local removal from the lowest structure that a search found, with ligands from within 5 Å. What stays behind was only relaxed, so a value is an upper bound, and can jump by several eV between members with the atom that was within reach and how well its hole heals. All the methods share those structures, so their agreement doesn't make such a jump a trend in etching. None has been checked against a measurement. RPBE and rev-vdW-DF2 are single points on the r²SCAN+rVV10 structures and lattice, and of those only rev-vdW-DF2 has dispersion. The cell keeps the untreated lattice, so a modified layer can be strained. Energies have no zero-point, thermal or spin–orbit terms, and none is a barrier."], "members": [{"member": "5.1 per nm², or 1/2 for each (1×1) cell of the unreconstructed face", "note": "Bonds cut: 6 Mo–Mo and 14 Mo–Br. It had 2 of its 4 ligands, and took 2 from other atoms. Its own record lists a doubt.", "r²SCAN+rVV10": 10.1, "RPBE": 7.33, "rev-vdW-DF2": 9.6}, {"member": "7.6 per nm², or 3/4 for each (1×1) cell of the unreconstructed face", "note": "Bonds cut: 11 Mo–Br and 6 Mo–Mo. It had 3 of its 4 ligands, and took 1 from other atoms. Its own record lists a doubt.", "r²SCAN+rVV10": 8.61, "RPBE": 5.53, "rev-vdW-DF2": 8.26}, {"member": "10.1 per nm², or 1 for each (1×1) cell of the unreconstructed face", "note": "Bonds cut: 5 Mo–Mo and 9 Mo–Br. It had 3 of its 4 ligands, and took 1 from other atoms. With the rest in its lowest known form it would be 5.30 eV in r²SCAN+rVV10, by a run with a doubt. Its own record lists a doubt.", "r²SCAN+rVV10": 5.57, "RPBE": 1.85, "rev-vdW-DF2": 5.51}, {"member": "15.2 per nm², or 3/2 for each (1×1) cell of the unreconstructed face", "note": "Bonds cut: 1 Mo–Br. It had 4 of its 4 ligands already. Its own record lists a doubt.", "r²SCAN+rVV10": 0.67, "RPBE": -0.58, "rev-vdW-DF2": 0.55}], "agreement": {"margin": 0.03, "all methods": {"on_each_member's_sign": {"agree": 3, "disagree": 1}, "on_each_pair's_order": {"agree": 6, "disagree": 0}}, "RPBE against r²SCAN+rVV10": {"on_each_member's_sign": {"agree": 3, "disagree": 1}, "on_each_pair's_order": {"agree": 6, "disagree": 0}, "mean_difference": -2.7, "mean_absolute_difference_as_percent_of_the_mean_size": 43.4, "mean_absolute_difference_in_changes_between_members_as_percent_of_their_mean_size": 24.6}, "rev-vdW-DF2 against r²SCAN+rVV10": {"on_each_member's_sign": {"agree": 4, "disagree": 0}, "on_each_pair's_order": {"agree": 6, "disagree": 0}, "mean_difference": -0.258, "mean_absolute_difference_as_percent_of_the_mean_size": 4.1, "mean_absolute_difference_in_changes_between_members_as_percent_of_their_mean_size": 4.9}}}, {"quantity": "the energy to take off MoBr₅(g), in eV", "methods_and_checks": ["r²SCAN+rVV10. Each value is one local removal from the lowest structure that a search found, with ligands from within 5 Å. What stays behind was only relaxed, so a value is an upper bound, and can jump by several eV between members with the atom that was within reach and how well its hole heals. All the methods share those structures, so their agreement doesn't make such a jump a trend in etching. None has been checked against a measurement. RPBE and rev-vdW-DF2 are single points on the r²SCAN+rVV10 structures and lattice, and of those only rev-vdW-DF2 has dispersion. The cell keeps the untreated lattice, so a modified layer can be strained. Energies have no zero-point, thermal or spin–orbit terms, and none is a barrier."], "members": [{"member": "10.1 per nm², or 1 for each (1×1) cell of the unreconstructed face", "note": "Bonds cut: 5 Mo–Mo and 13 Mo–Br. It had 3 of its 5 ligands, but by the net change it left 1 of those behind, and took 3 from other atoms. Its own record lists a doubt.", "r²SCAN+rVV10": 7.95, "RPBE": 3.72, "rev-vdW-DF2": 7.45}, {"member": "15.2 per nm², or 3/2 for each (1×1) cell of the unreconstructed face", "note": "Bonds cut: 2 Mo–Br. It had 5 of its 5 ligands already. Its own record lists a doubt.", "r²SCAN+rVV10": 2.02, "RPBE": -0.11, "rev-vdW-DF2": 1.6}], "agreement": {"margin": 0.03, "all methods": {"on_each_member's_sign": {"agree": 1, "disagree": 1}, "on_each_pair's_order": {"agree": 1, "disagree": 0}}, "RPBE against r²SCAN+rVV10": {"on_each_member's_sign": {"agree": 1, "disagree": 1}, "on_each_pair's_order": {"agree": 1, "disagree": 0}, "mean_difference": -3.18, "mean_absolute_difference_as_percent_of_the_mean_size": 63.8, "mean_absolute_difference_in_changes_between_members_as_percent_of_their_mean_size": 35.4}, "rev-vdW-DF2 against r²SCAN+rVV10": {"on_each_member's_sign": {"agree": 2, "disagree": 0}, "on_each_pair's_order": {"agree": 1, "disagree": 0}, "mean_difference": -0.46, "mean_absolute_difference_as_percent_of_the_mean_size": 9.2, "mean_absolute_difference_in_changes_between_members_as_percent_of_their_mean_size": 1.3}}}]}